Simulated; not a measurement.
{"formula": "PbZrO3", "space_group": "R-3", "property": "large polarons", "method": {"name": "r²SCAN+rVV10, by Fröhlich's model and Feynman's solution of it, from the band masses, the Born charges and the vibrations at Γ, with the response to a field in r²SCAN", "program": "dft", "known_error": "In our tests on six simple semiconductors and halides, the electrons' coupling lay within 20% of the value that follows from measurements in five (listed by Devreese, arXiv:cond-mat/0004497) and was half of it in CuCl (whose measured phonon we took from memory), and holes, edges of d or f bands and compounds of Pb, Bi or Po weren't tested."}, "notes": ["Spin–orbit coupling is left out. Where an edge is made of the levels of Pb, other than s levels, it can change that carrier's mass severalfold, and the other values change with the mass.", "Masses are in electron masses, at the polar phonons' energy from each band edge, and α is the Fröhlich coupling. The model leaves out short-range forces, which can trap a carrier whatever its α.", "Here k is in the reciprocal vectors of the cell that is given.", "The remaining notes are on the crystal's structure and ground state.", "The gap in r²SCAN+rVV10 is typically 20 to 30% too narrow, by our tests.", "With spin–orbit coupling a gap in r²SCAN+rVV10 is usually too narrow, so it needn't be nearer the real one than the gap without."], "caution": "The crystal's structure or ground state is in some doubt; see the notes after the results.", "structure": {"cell": {"a": 5.561, "c": 18.403}, "sites": [["Pb", "6c", 0, 0, 0.1203], ["Zr", "6c", 0, 0, 0.3367], ["O", "18f", 0.0042, 0.3652, 0.939]], "relaxed_in": "r²SCAN+rVV10", "starting_structure": "a calculated one from the Alexandria database"}, "values": {"electron_frohlich_coupling": 2.31, "electron_polaron_binding_meV": 159, "electron_polaron_mass_m_e": 1.7, "hole_frohlich_coupling": 2.17, "hole_polaron_binding_meV": 148, "hole_polaron_mass_m_e": 1.4, "mean_longitudinal_polar_phonon_meV": 67}, "ground_state": {"method": "r²SCAN+rVV10", "program": "dft", "energy_above_hull_meV_per_atom": 89, "magnetic_order": "none"}, "notes_on_the_results": {"notes": ["ε∞ is 4.84 and ε₀ is 18.1, and 1/ε∞ − 1/ε₀, as a mean over directions, is 0.151. The longitudinal polar modes that screen most lie between 37 and 80 meV.", "Electrons, at a point near k = (0.56, −0.25, 0.17): the conductivity mass is 1.0, and α uses ⟨√m⟩² = 1.1. Summed over the polar modes, α is 2.31, and with a mean phonon of 67 meV the length √(ħ/2mω) is 7.2 Å. The polaron is bound by 159 meV, and its mass is 1.7. By direction and band, the masses run from about 0.60 to 2.3 or more, so one mass stands for them only roughly.", "Holes, at Γ: the conductivity mass is 0.93, and α uses ⟨√m⟩² = 0.97. Summed over the polar modes, α is 2.17, and with a mean phonon of 66 meV the length √(ħ/2mω) is 7.7 Å. The polaron is bound by 148 meV, and its mass is 1.4. Another valley at the zone-boundary point k = (0, 0, 1.5), 0.11 eV further from the gap, is left out.", "The remaining notes are on the crystal's structure and ground state.", "Another structure of this formula, a measured one (COD 2003071) in space group Pbam, lies 63 meV per atom below the crystal."]}, "run_times": {"this_property": ["r²SCAN+rVV10 finite-difference Γ-point phonons with their ground state (10 atoms, 4×4×4 k-mesh): 35 s on 16 vCPUs (Intel Xeon).", "r²SCAN DFPT permittivity and Born charges with their ground state (10 atoms, 4×4×4 k-mesh, further k-points of its own for the field's response): 7 s on 16 vCPUs (AMD EPYC).", "r²SCAN+rVV10 single point with band energies (10 atoms, 4×4×4 k-mesh, bands at 393 k-points): 32 s on 16 vCPUs (Intel Xeon).", "r²SCAN+rVV10 single point with band energies, 5 runs (10 atoms, 4×4×4 k-mesh): from 6 s (bands at 3 k-points) to 16 s (bands at 77 k-points) on 4 vCPUs (Intel Xeon), summing to 42 s.", "Together these used 23 vCPU-minutes."]}}